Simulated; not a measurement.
{"formula": "La8As3SeS4", "space_group": "R-3m", "property": "Bader charges", "method": {"name": "r²SCAN+rVV10, with Bader's analysis of the density", "program": "our DFT code", "known_error": "In our tests on over 100 crystals, our DFT code's and VASP's mean charges of an element differed by 0.01 e in the median, and by about 0.3 e at most, in perchlorates, where our DFT code's match a calculation with all the electrons."}, "notes": ["A Bader charge is not an oxidation state: in a salt it's usually smaller, and in an alloy it also counts how the atoms share the space.", "Our own script averages the atoms' charges, and gives any maximum of the density on a bond between two like atoms of a non-metal or metalloid to those atoms.", "Electrons between the atoms, as in an electride, count as an atom's unless the density has a maximum there."], "values": {"mean_charges_e": {"La": 1.61, "As": -1.78, "Se": -1.45, "S": -1.53}, "mean_basin_volumes_Å3": {"La": 22.9, "As": 34.0, "Se": 32.6, "S": 29.2}}, "structure": {"cell": {"a": 8.524, "c": 20.716}, "sites": [["La", "6c", 0, 0, 0.2512], ["La", "18h", 0.1645, 0.8355, 0.0812], ["As", "9d", 0.5, 0, 0.5], ["Se", "3b", 0, 0, 0.5], ["S", "3a", 0, 0, 0], ["S", "9e", 0.5, 0, 0]], "relaxed_in": "r²SCAN+rVV10", "starting_structure": "a calculated one from the Alexandria database"}, "ground_state": {"method": "r²SCAN+rVV10", "program": "our DFT code", "energy_above_hull_meV_per_atom": 4, "magnetic_order": "none"}, "run_times": {"this_property": ["Our DFT code, r²SCAN+rVV10 single point with Bader charges (16 atoms, 8×8×8 k-mesh): 27 s on 16 vCPUs (AMD EPYC)."]}}